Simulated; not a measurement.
{"formula": "NaSr2AcO4", "space_group": "P2/m", "property": "relaxed structure and formation energy", "method": {"name": "r²SCAN", "program": "dft", "known_error": "On oxides and halides in our tests, it missed measured formation enthalpies by 0.07 eV per atom and volumes by 1% on average."}, "notes": ["A learned potential took the relaxation's first steps, and DFT finished it. No distortion of lower symmetry was looked for, except any that an order of spins or orbitals brings, so the crystal may be unstable against one.", "The values with spin–orbit coupling rest on a further run, with no atom moved. All the others leave it out.", "The hull is built from a list of measured and predicted phases of these elements, in the same method. Most of those were relaxed by a learned potential and then loosely by DFT, which in a few left the potential's cell as it was.", "A label such as Sr1 counts that element's sites, in the structure's order.", "The formation energy is relative to bcc Na, fcc Sr (ferromagnetic in r²SCAN, unlike the real metal; the moments lower that metal by about 8 meV per Sr atom), fcc Ac and O₂ molecules.", "Our list of phases has no other structure of this formula, so none was compared.", "Actinium has no stable isotope, so this crystal is radioactive.", "The gap in r²SCAN is typically 20 to 30% too narrow, by our tests."], "values": {"formation_energy_eV_per_atom": -2.837, "energy_above_hull_meV_per_atom": 49, "cohesive_energy_eV_per_atom": 5.28, "band_gap_eV": 3.1, "gap_is_direct": false, "least_direct_gap_eV": 3.19, "density_g_per_cm3": 5.89, "volume_Å3_per_atom": 17.25, "magnetic_order": "none", "formation_energy_with_spin_orbit_eV_per_atom": -2.837, "band_gap_with_spin_orbit_eV": 3.03, "least_direct_gap_with_spin_orbit_eV": 3.15, "dimensions_of_bonding": 3, "is_polar": false, "nearest_neighbours_Å": {"Ac–O": 2.49, "Sr–O": 2.52, "Na–O": 2.53}, "neighbours": {"Na": "6 O (2 at 2.53 and 4 at 2.69 Å) [NaO₆ octahedron]", "Sr1": "6 O (2 at 2.57 and 4 at 2.64 Å) [SrO₆ octahedron]", "Sr2": "6 O (2 at 2.52 and 4 at 2.54 Å) [SrO₆ octahedron, angles 86 to 94°]", "Ac": "6 O (2 at 2.49 and 4 at 2.58 Å) [AcO₆ octahedron]", "O1": "3 Sr (1 at 2.52 and 2 at 2.64 Å), 1 Na at 2.53 Å and 2 Ac at 2.58 Å", "O2": "1 Ac at 2.49 Å, 3 Sr (2 at 2.54 and 1 at 2.57 Å) and 2 Na at 2.69 Å"}, "shortest_distances_of_other_pairs_Å": {"Na–Ac": 3.61, "Sr–Sr": 3.61, "Na–Sr": 3.66, "Sr–Ac": 3.66, "Na–Na": 3.72, "Ac–Ac": 3.72}, "lowest_mixture_of_other_formulas": [{"formula": "SrO", "space_group": "Fm-3m", "share_of_atoms": 0.5, "formation_energy_eV_per_atom": -2.976, "structure_is_from": "the Materials Project"}, {"formula": "NaAcO2", "space_group": "I4_1/amd", "share_of_atoms": 0.5, "formation_energy_eV_per_atom": -2.798, "structure_is_by_analogy": true}], "energy_above_that_mixture_meV_per_atom": 49}, "structure": {"cell": {"a": 6.176, "b": 3.72, "c": 6.313, "beta": 107.98}, "sites": [["Na", "1a", 0, 0, 0], ["Sr", "1f", 0, 0.5, 0.5], ["Sr", "1g", 0.5, 0, 0.5], ["Ac", "1e", 0.5, 0.5, 0], ["O", "2m", 0.2565, 0, 0.7553], ["O", "2n", 0.2697, 0.5, 0.2616]], "relaxed_in": "r²SCAN", "before_relaxation": {"source": "a calculated one from the Alexandria database", "space_group": "P2/m", "cell": {"a": 6.226, "b": 3.748, "c": 6.35, "beta": 107.81}, "sites": [["Na", "1a", 0, 0, 0], ["Sr", "1f", 0, 0.5, 0.5], ["Sr", "1g", 0.5, 0, 0.5], ["Ac", "1e", 0.5, 0.5, 0], ["O", "2m", 0.2583, 0, 0.7566], ["O", "2n", 0.2707, 0.5, 0.2611]]}}, "notes_on_the_results": {"notes": ["Through its 6 O, Na shares edges with 2 Na, 6 Sr and 4 Ac, and corners with 6 Sr. Through its 6 O, Sr1 shares edges with 4 Na, 6 Sr and 2 Ac, and corners with 6 Ac. Through its 6 O, Sr2 shares edges with 2 Na, 6 Sr and 4 Ac, and corners with 6 Na. Through its 6 O, Ac shares edges with 4 Na, 6 Sr and 2 Ac, and corners with 6 Sr.", "No moments survive from a start with parallel spins.", "The band gap is indirect, from the zone-boundary point k = (0.5, 0.5, −0.5) to Γ. The least direct gap lies at Γ. Here k is in the reciprocal axes of the conventional cell."]}, "run_times": {"relaxation_and_ground_state": ["The learned potential PET-MAD, first guess at the structure, which DFT may not use (8 atoms): 24 s on 4 vCPUs (Intel Xeon).", "r²SCAN single point, 3 runs (8 atoms): from 9 s (48 k-points) to 25 s (60 k-points, spin-polarised) on 4 vCPUs (Intel Xeon), summing to 52 s.", "r²SCAN relaxation (8 atoms, 60 k-points, 5 steps): 30 s on 4 vCPUs (Intel Xeon).", "r²SCAN single point with band energies, 2 runs (8 atoms, 60 k-points): 13 s (bands at 20 k-points) and 24 s (bands at 146 k-points) on 4 vCPUs (Intel Xeon).", "r²SCAN+SOC single point with band energies (8 atoms, 48 k-points, bands at 12 k-points): 28 s on 4 vCPUs (AMD EPYC).", "Together these used 11 vCPU-minutes."]}}